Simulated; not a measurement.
{"formula": "Al2VCl8", "space_group": "C2/c", "property": "Bader charges", "method": {"name": "r²SCAN+U+rVV10 (U = 1 eV on V), with Bader's analysis of the density", "program": "our DFT code", "known_error": "In our tests on over 100 crystals, our DFT code's and VASP's mean charges of an element differed by 0.01 e in the median, and by about 0.3 e at most, in perchlorates, where our DFT code's match a calculation with all the electrons."}, "notes": ["A Bader charge is not an oxidation state: in a salt it's usually smaller, and in an alloy it also counts how the atoms share the space.", "Our own script averages the atoms' charges, and gives any maximum of the density on a bond between two like atoms of a non-metal or metalloid to those atoms.", "The remaining notes are on the crystal's structure and ground state.", "In our tests on five chlorides and bromides, the gap in r²SCAN with a U was up to 1.5 eV too narrow.", "r²SCAN+U+rVV10 can choose the wrong magnetic order, or give one to a crystal that really has none."], "caution": "The crystal's structure or ground state is in some doubt; see the notes after the results.", "values": {"mean_charges_e": {"Al": 2.45, "V": 1.45, "Cl": -0.79}, "mean_basin_volumes_Å3": {"Al": 4.6, "V": 11.5, "Cl": 31.8}}, "structure": {"cell": {"a": 16.888, "b": 7.51, "c": 11.634, "beta": 131.62}, "sites": [["Al", "8f", 0.0897, 0.2549, 0.0351], ["V", "4e", 0, 1.0091, 0.25], ["Cl", "8f", 0.0703, 0.2282, 0.6873], ["Cl", "8f", 0.0884, 0.251, 0.2203], ["Cl", "8f", 0.1598, 0.015, 0.03], ["Cl", "8f", 0.164, 0.4888, 0.0511]], "relaxed_in": "r²SCAN+U+rVV10 (U = 1 eV on V)", "starting_structure": "a calculated one from the Materials Project"}, "ground_state": {"method": "r²SCAN+U+rVV10", "program": "our DFT code", "energy_above_hull_meV_per_atom": 24, "magnetic_order": "antiferromagnetic", "kind_of_order_is_decided_in_this_method": false}, "notes_on_the_results": {"notes": ["The remaining notes are on the crystal's structure and ground state.", "The magnetic order is undecided, since the lowest states are too close to rank with confidence.", "The gap depends on the order: in r²SCAN+U+rVV10 and on the same k-points, another state, with a net moment of 3.0 μB per formula unit, has a gap that is 0.07 eV narrower."]}, "run_times": {"this_property": ["Our DFT code, r²SCAN+U+rVV10 single point with Bader charges (22 atoms, 75 k-points, spin-polarised): 88 s on 16 vCPUs (AMD EPYC)."]}}